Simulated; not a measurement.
{"formula": "Na2ZnSn2S6", "space_group": "Fdd2", "property": "the band gap in LAK, TASK, mTASK or HLE17, semilocal stand-ins for a hybrid", "method": {"name": "a meta-GGA made for gaps, starting from the crystal as relaxed in r²SCAN+rVV10", "program": "VASP 6.6.1", "settings": {"functional": "mTASK"}, "run_in": "mTASK", "in_general": "Each meta-GGA is self-consistent on the ground state's structure and magnetic order, without spin–orbit coupling. Against measured gaps, our mean signed errors for s–p semiconductors and for insulators over 4.5 eV were: TASK +0.1 and −0.5 eV, mTASK +0.4 and +0.5, LAK −0.2 and −2.4, HLE17 −0.3 and −1.7, and r²SCAN −0.6 and −2.5. All were low for oxides with empty d shells, and TASK averaged −0.7 in oxides and fluorides. VASP gives the levels, and our own scripts find the band edges. Any check in GPAW calls Libxc through a wrapper of our own for LAK and HLE17, and makes some of its PAW files afresh."}, "values": {"band_gap_in_mTASK_in_eV": 3.16, "excess_of_the_least_direct_gap_over_the_band_gap_in_mTASK_in_eV": 0}, "structure": {"cell": {"a": 13.008, "b": 23.448, "c": 7.241}, "sites": [["Na", "16b", 0.0785, 0.2005, 0], ["Zn", "8a", 0, 0, 0.2376], ["Sn", "16b", 0.1225, 0.1111, 0.5143], ["S", "16b", 0.0372, 0.4208, 0.5545], ["S", "16b", 0.0547, 0.3629, 0.0762], ["S", "16b", 0.1044, 0.2648, 0.6724]], "relaxed_in": "r²SCAN+rVV10", "starting_structure": "a measured one from the Crystallography Open Database"}, "notes_on_the_results": {"notes": ["Band gap in mTASK, by VASP, on the structure that r²SCAN+rVV10 gave: 3.16 eV, direct, at Γ.", "Band gap in r²SCAN+rVV10 itself, by our DFT code in the ground state: 2.18 eV, direct, at Γ."]}, "run_times": {"this_calculation": ["VASP, mTASK ground state and band-edge search (22 atoms, 20 k-points): 11 min on 16 vCPUs (AMD EPYC)."]}}